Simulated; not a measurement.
{"formula": "SrPdCuSi2", "space_group": "I-4m2", "property": "orbital make-up of the electronic states", "method": {"name": "r²SCAN, with Löwdin's projections of the states", "program": "our DFT code", "known_error": "In our tests on 61 crystals, our DFT code and VASP agreed within 0.05 eV on a centre and 1 point on a share nine times in ten, but another choice of orbitals often changes a share by 10 to 60% of itself, and typically moves a centre by 0.1 eV, or by 0.3 for an early metal's d and 0.7 for a metal's p."}, "notes": ["Our DFT code projects the states on free atoms' orbitals, made orthogonal by Löwdin's method, and our own script averages over energy, so counts and shares are approximate.", "A shell's centre is the mean energy of the middle 80% of its filled states, over all its element's atoms, and its marks are the means around their 10% and 90% points. Its count includes its share of the bonds, so a formally empty shell has one too.", "Energies are from the Fermi level, and states are counted down to −12 eV, or −17 for Si 3p. A shell may have gaps between its marks, so its centre is a mean and needn't be a level. Weight in a distant band can pull a mark far out, and the centre too.", "Densities of states are of both spins, and are converged to about 5%, except beside narrow peaks and in dips. Those at the Fermi level are averaged over about 0.1 eV, so beside a steep edge they take in its tail.", "The rest of the states lies in shells that aren't named, such as most elements' outer s, or in no orbital, as between the atoms. Most metals' empty p shells aren't projected on, so their neighbours' counts and shares take in part of that weight.", "The empty d shell of Sr is projected on for the shares, and not for the counts.", "The d shell of Sr is wide enough to take in part of the neighbours' states, so its weight at the Fermi level can be too high."], "values": {"filled_shells": {"Pd 4d": {"electrons_per_atom": 9.3, "centre_eV": -3.72, "lower_mark_eV": -5.2, "upper_mark_eV": -1.8}, "Cu 3d": {"electrons_per_atom": 9.7, "centre_eV": -3.32, "lower_mark_eV": -4.2, "upper_mark_eV": -2.4}, "Si 3p": {"electrons_per_atom": 3.3, "centre_eV": -2.96, "lower_mark_eV": -5.9, "upper_mark_eV": -0.5}}, "states_at_the_fermi_level_per_eV_per_atom": 0.42, "mean_states_per_eV_per_atom_in_ranges_from_the_fermi_level": {"−1.5 to 0 eV": 0.57, "−0.3 to 0 eV": 0.49, "0 to 0.3 eV": 0.37, "0 to 1.5 eV": 0.3}, "shares_at_the_fermi_level_percent": {"Si 3p": 44, "Sr 4d": 21, "Pd 4d": 15, "Cu 3d": 7, "the rest": 13}, "states_at_the_fermi_level_per_eV_per_atom_of_its_element": {"Sr 4d": 0.43, "Pd 4d": 0.31, "Cu 3d": 0.15, "Si 3p": 0.46}}, "structure": {"cell": {"a": 4.253, "c": 9.903}, "sites": [["Sr", "2a", 0, 0, 0], ["Pd", "2c", 0, 0.5, 0.25], ["Cu", "2d", 0, 0.5, 0.75], ["Si", "4e", 0, 0, 0.375]], "relaxed_in": "r²SCAN", "starting_structure": "a calculated one, made by putting other elements into a structure from the Materials Project or the Crystallography Open Database and relaxing it with the learned potential PET-OMat"}, "ground_state": {"method": "r²SCAN", "program": "our DFT code", "energy_above_hull_meV_per_atom": 16, "magnetic_order": "none"}, "notes_on_the_results": {"notes": ["Within 1.5 eV of the Fermi level the density of states, per eV and atom and averaged over about 0.1 eV, is highest (0.85) at the lower end of that range. Within 1.5 eV of the Fermi level it is lowest (0.20) at the upper end of that range."]}, "run_times": {"this_property": ["Our DFT code, r²SCAN single point with density of states, 2 runs (5 atoms, 9×9×9 k-mesh, 17×17×17 k-mesh for the density of states): 47 to 54 s each on 4 vCPUs (AMD EPYC).", "Of these, the runs added for the analysis of the shells (methods run: r²SCAN) used 3.1 vCPU-minutes.", "Of these, the runs added for the analysis of the Fermi level (methods run: r²SCAN) used 3.6 vCPU-minutes.", "A calculation may also rest on runs that weren't added for it."]}}